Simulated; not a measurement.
{"formula": "Tb4Ni11In20", "space_group": "C2/m", "property": "orbital make-up of the electronic states", "method": {"name": "r²SCAN, with Löwdin's projections of the states", "program": "our DFT code", "known_error": "In our tests on 61 crystals, our DFT code and VASP agreed within 0.05 eV on a centre and 1 point on a share nine times in ten, but another choice of orbitals often changes a share by 10 to 60% of itself, and typically moves a centre by 0.1 eV, or by 0.3 for an early metal's d and 0.7 for a metal's p."}, "notes": ["Our DFT code projects the states on free atoms' orbitals, made orthogonal by Löwdin's method, and our own script averages over energy, so counts and shares are approximate.", "A shell's centre is the mean energy of the middle 80% of its filled states, over all its element's atoms, and its marks are the means around their 10% and 90% points. Its count includes its share of the bonds, so a formally empty shell has one too.", "Energies are from the Fermi level, and states are counted down to −12 eV, or −17 for Tb 5d, In 5s and In 5p. A shell may have gaps between its marks, so its centre is a mean and needn't be a level. Weight in a distant band can pull a mark far out, and the centre too.", "Densities of states are of both spins, and are converged to about 5%, except beside narrow peaks and in dips. Those at the Fermi level are averaged over about 0.1 eV, so beside a steep edge they take in its tail.", "The rest of the states lies in shells that aren't named, such as most elements' outer s, or in no orbital, as between the atoms. Most metals' empty p shells aren't projected on, so their neighbours' counts and shares take in part of that weight.", "The d shell of Tb is wide enough to take in part of the neighbours' states, so its weight in the filled states and at the Fermi level can be too high.", "These states are calculated without spin–orbit coupling, which would split In 5p.", "The remaining notes are on the crystal's structure and ground state.", "Tb is calculated as trivalent, with its 4f electrons held in the core, so their moment and levels are left out. Its PAW file is pslibrary's, regenerated with an added f projector that was set by agreement with VASP."], "structure": {"cell": {"a": 22.506, "b": 4.314, "c": 16.501, "beta": 124.68}, "sites": [["Tb", "4i", 0.2719, 0, 0.6753], ["Tb", "4i", 0.3817, 0, 0.1684], ["Ni", "2a", 0, 0, 0], ["Ni", "4i", 0.0059, 0, 0.6943], ["Ni", "4i", 0.1528, 0, 0.3793], ["Ni", "4i", 0.2483, 0, 0.8838], ["Ni", "4i", 0.3659, 0, 0.3982], ["Ni", "4i", 0.4775, 0, 0.9001], ["In", "4i", 0.0406, 0, 0.8783], ["In", "4i", 0.1023, 0, 0.4916], ["In", "4i", 0.1107, 0, 0.1903], ["In", "4i", 0.1278, 0, 0.6962], ["In", "4i", 0.2037, 0, 0.0023], ["In", "4i", 0.2543, 0, 0.2097], ["In", "4i", 0.2978, 0, 0.4968], ["In", "4i", 0.3857, 0, 0.9488], ["In", "4i", 0.4364, 0, 0.71], ["In", "4i", 0.4906, 0, 0.405]], "relaxed_in": "r²SCAN", "starting_structure": "a calculated one from the Materials Project"}, "values": {"filled_shells": {"Tb 5d": {"electrons_per_atom": 2.3, "centre_eV": -2.41, "lower_mark_eV": -6.2, "upper_mark_eV": -0.4}, "Ni 3d": {"electrons_per_atom": 8.9, "centre_eV": -1.65, "lower_mark_eV": -2.7, "upper_mark_eV": -0.8}, "In 5s": {"electrons_per_atom": 1.1, "centre_eV": -5.93, "lower_mark_eV": -9.0, "upper_mark_eV": -2.3}, "In 5p": {"electrons_per_atom": 2.2, "centre_eV": -3.35, "lower_mark_eV": -7.6, "upper_mark_eV": -0.7}}, "states_at_the_fermi_level_per_eV_per_atom": 0.38, "mean_states_per_eV_per_atom_in_ranges_from_the_fermi_level": {"−1.5 to 0 eV": 1.07, "−0.3 to 0 eV": 0.48, "0 to 0.3 eV": 0.32, "0 to 1.5 eV": 0.32}, "shares_at_the_fermi_level_percent": {"Ni 3d": 41, "In 5p": 34, "Tb 5d": 15, "In 5s": 6, "the rest": 5}, "states_at_the_fermi_level_per_eV_per_atom_of_its_element": {"Tb 5d": 0.5, "Ni 3d": 0.49, "In 5s": 0.036, "In 5p": 0.22}}, "ground_state": {"method": "r²SCAN", "program": "our DFT code", "energy_above_hull_meV_per_atom": 11, "magnetic_order_without_4f_moments": "none"}, "notes_on_the_results": {"notes": ["Within 1.5 eV of the Fermi level the density of states, per eV and atom and averaged over about 0.1 eV, is highest (2.63) at the lower end of that range. Within 1.5 eV of the Fermi level it is lowest (0.28) at +0.65 eV."]}, "run_times": {"this_property": ["Our DFT code, r²SCAN single point with density of states (35 atoms, 9×9×9 k-mesh, 16×16×16 k-mesh for the density of states): 40 min on 32 vCPUs (Intel Xeon)."]}}